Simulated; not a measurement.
{"formula": "Cu3MnS4", "space_group": "P-43m", "property": "electric field gradients and quadrupole couplings", "method": {"name": "r²SCAN", "program": "dft", "known_error": "In our tests on 74 crystals, none a known magnet or with a U, 83 quadrupole couplings lay typically 10% from the measured ones, but small ones can be far off, and in four salts with nearly degenerate d orbitals Fe's Mössbauer splittings were mostly 1.6 to 3 times too large."}, "notes": ["The gradients are for atoms at rest. Vzz is the tensor's principal value of largest size. A coupling is the size of eQVzz/h, for the isotope's tabulated quadrupole moment Q (Stone, IAEA, INDC(NDS)-0833, 2021).", "The remaining notes are on the crystal's structure and ground state.", "r²SCAN can choose the wrong magnetic order, or give one to a crystal that really has none."], "caution": "The crystal's structure or ground state is in some doubt; see the notes after the results.", "values": {"sites": {"Cu": {"Vzz_1e21_V_per_m2": -0.92, "asymmetry": 0.06, "Vzz_axis": "along ⟨100⟩", "isotope": "63Cu", "quadrupole_coupling_size_MHz": 4.9, "highest_NQR_line_MHz": 2.45}, "Mn": {"Vzz_1e21_V_per_m2": -0.095, "asymmetry": 0.0, "isotope": "55Mn", "quadrupole_coupling_size_MHz": 0.761, "highest_NQR_line_MHz": 0.228}, "S": {"Vzz_1e21_V_per_m2": 3.41, "asymmetry": 0.01, "isotope": "33S", "quadrupole_coupling_size_MHz": 5.73, "highest_NQR_line_MHz": 2.86}}}, "structure": {"cell": {"a": 5.402}, "sites": [["Cu", "3c", 0, 0.5, 0.5], ["Mn", "1b", 0.5, 0.5, 0.5], ["S", "4e", 0.2673, 0.2673, 0.2673]], "relaxed_in": "r²SCAN", "starting_structure": "a calculated one, made by putting other elements into a structure from the Materials Project or the Crystallography Open Database and relaxing it with the learned potential PET-OMat"}, "ground_state": {"method": "r²SCAN", "program": "dft", "energy_above_hull_meV_per_atom": 38, "magnetic_order": "antiferromagnetic"}, "notes_on_the_results": {"notes": ["Among the atoms of Cu, Vzz lies along 3 different directions.", "By Löwdin's projections, Cu's d orbitals hold 9.68 electrons, and dxy + dx²−y² − (dxz + dyz)/2 − dz² is +0.04, with z along the axis of Vzz. These counts move charge from anions to cations, so they compare only between sites with like neighbours, and to about 0.03 electron. A positive imbalance makes Vzz more positive, but uneven p orbitals, which aren't counted, often outweigh it.", "The gradients are those of the magnetic state, whose order, uneven filling of the orbitals or slight distortion can give a site a gradient or an asymmetry that the structure's symmetry forbids. Where it makes a site's atoms differ, the largest is given. Vzz runs from −0.92 to −0.61 at Cu. An NQR line leaves out the hyperfine field of that order, which would split it.", "The remaining notes are on the crystal's structure and ground state.", "Another structure of this formula, one built by analogy in space group I-42m, lies 23 meV per atom below the crystal.", "Without a U, the gap in r²SCAN of a compound with moments on an open d shell can be several times too narrow."]}, "run_times": {"this_property": ["r²SCAN single point with electric field gradients (16 atoms, 432 k-points, spin-polarised): 38 s on 16 vCPUs (AMD EPYC).", "r²SCAN single point (16 atoms, 432 k-points, spin-polarised): 55 s on 16 vCPUs (AMD EPYC).", "Together these used 25 vCPU-minutes."]}}